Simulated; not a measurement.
{"formula": "Ru2CuZn9", "space_group": "P4/mmm", "property": "orbital make-up of the electronic states", "method": {"name": "r²SCAN, with Löwdin's projections of the states", "program": "our DFT code", "known_error": "In our tests on 61 crystals, our DFT code and VASP agreed within 0.05 eV on a centre and 1 point on a share nine times in ten, but another choice of orbitals often changes a share by 10 to 60% of itself, and typically moves a centre by 0.1 eV, or by 0.3 for an early metal's d and 0.7 for a metal's p."}, "notes": ["Our DFT code projects the states on free atoms' orbitals, made orthogonal by Löwdin's method, and our own script averages over energy, so counts and shares are approximate.", "A shell's centre is the mean energy of the middle 80% of its filled states, over all its element's atoms, and its marks are the means around their 10% and 90% points. Its count includes its share of the bonds, so a formally empty shell has one too.", "In our tests against measurement (in arXiv:1505.05245 and arXiv:2007.11150), r²SCAN put the d states of Zn and Cd 1.6 to 3.2 eV too high.", "Energies are from the Fermi level, and states are counted down to −12 eV, or −17 for Zn 3d. A shell may have gaps between its marks, so its centre is a mean and needn't be a level. Weight in a distant band can pull a mark far out, and the centre too.", "Densities of states are of both spins, and are converged to about 5%, except beside narrow peaks and in dips. Those at the Fermi level are averaged over about 0.1 eV, so beside a steep edge they take in its tail."], "caution": "Some of these results are doubtful; see the notes after them.", "structure": {"cell": {"a": 3.722, "c": 11.576}, "sites": [["Ru", "2g", 0, 0, 0.3381], ["Cu", "1a", 0, 0, 0], ["Zn", "1c", 0.5, 0.5, 0], ["Zn", "2e", 0, 0.5, 0.5], ["Zn", "2h", 0.5, 0.5, 0.3289], ["Zn", "4i", 0, 0.5, 0.1648]], "relaxed_in": "r²SCAN", "starting_structure": "a calculated one from the Alexandria database"}, "values": {"filled_shells": {"Ru 4d": {"electrons_per_atom": 8.1, "centre_eV": -2.3, "lower_mark_eV": -5.2, "upper_mark_eV": -0.8}, "Cu 3d": {"electrons_per_atom": 9.8, "centre_eV": -3.48, "lower_mark_eV": -4.3, "upper_mark_eV": -2.7}, "Zn 3d": {"electrons_per_atom": 10.0, "centre_eV": -7.8, "lower_mark_eV": -8.4, "upper_mark_eV": -7.2}}, "states_at_the_fermi_level_per_eV_per_atom": 0.38, "mean_states_per_eV_per_atom_in_ranges_from_the_fermi_level": {"−1.5 to 0 eV": 0.42, "−0.3 to 0 eV": 0.32, "0 to 0.3 eV": 0.41, "0 to 1.5 eV": 0.32}, "shares_at_the_fermi_level_percent": {"Ru 4d": 54, "Zn 3d": 2, "Cu 3d": 1, "the rest": 43}, "states_at_the_fermi_level_per_eV_per_atom_of_its_element": {"Ru 4d": 1.23, "Cu 3d": 0.058, "Zn 3d": 0.009}}, "ground_state": {"method": "r²SCAN", "program": "our DFT code", "energy_above_hull_meV_per_atom": 34, "magnetic_order": "antiferromagnetic", "kind_of_order_is_decided_in_this_method": false}, "notes_on_the_results": {"notes": ["Within 1.5 eV of the Fermi level the density of states, per eV and atom and averaged over about 0.1 eV, is highest (0.57) at −1.05 eV. Within 1.5 eV of the Fermi level it is lowest (0.25) at −0.30 eV.", "The rest of the states lies in shells that aren't named, such as most elements' outer s, or in no orbital, as between the atoms. At the Fermi level it is so large that the named shells are a poor description. Most metals' empty p shells aren't projected on, so their neighbours' counts and shares take in part of that weight.", "The remaining notes are on the crystal's structure and ground state.", "The magnetic order is undecided, since the lowest states are too close to rank with confidence. DFT often gives a metal weak moments that the real one lacks, so this one's may not be real.", "The ground state leaves out spin–orbit coupling, which is strong on Ru, and can change or remove the moments, and with them the order and any gap."]}, "run_times": {"this_property": ["Our DFT code, r²SCAN single point with density of states, 2 runs (24 atoms, 972-point k-mesh for the density of states, spin-polarised): 78 s (300 k-points) and 1.8 min (588 k-points) on 16 vCPUs (AMD EPYC)."]}}